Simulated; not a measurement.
{"formula": "LaHO", "space_group": "P4/nmm", "property": "band gap under pressure", "method": {"name": "r²SCAN, from cells of slightly less and more volume with the shape and atoms relaxed, at 0 K", "program": "dft", "known_error": "In our tests of r²SCAN on nine mostly stiff crystals without moments, the gap's dE/d ln V was on average 1.0 eV from the measured one and its dE/dP 7 meV per GPa, though a soft crystal's error per GPa can be many times that."}, "notes": ["The remaining notes are on the crystal's structure and ground state.", "The gap in r²SCAN is typically 20 to 30% too narrow, by our tests."], "caution": "Some of these results are doubtful; see the notes after them.", "structure": {"origin_choice": 2, "cell": {"a": 8.074, "c": 5.713}, "sites": [["La", "2a", 0.75, 0.25, 0], ["La", "2c", 0.25, 0.25, 0.0581], ["La", "4e", 0, 0, 0.5], ["O", "8i", 0.25, 0.5139, 0.2588], ["H", "8i", 0.25, 0.0189, 0.7572]], "relaxed_in": "r²SCAN", "starting_structure": "a calculated one from the Materials Project"}, "values": {"gap_slope_with_pressure_meV_per_GPa": 0.0, "gap_slope_with_log_volume_eV": 0.0, "least_direct_gap_slope_with_log_volume_eV": 0.35, "hydrostatic_bulk_modulus_GPa": 102}, "ground_state": {"method": "r²SCAN", "program": "dft", "energy_above_hull_meV_per_atom": 0, "band_gap_eV": 2.77, "magnetic_order": "none"}, "notes_on_the_results": {"notes": ["With 2% less and more volume (steps of 0.02 in ln V), and the shape and atoms relaxed, the pressure changes by +2.12 and −1.95 GPa, which is a bulk modulus of 102 GPa. Each 1% of volume changes a by 0.31% and c by 0.37%.", "The r²SCAN gap changes by 0 meV when squeezed and by −1 meV when stretched, so dE/d ln V is 0.00 eV and dE/dP is 0.0 meV per GPa.", "The least direct gap changes by −8 meV when squeezed and by +6 meV when stretched, so its dE/d ln V is 0.35 eV and its dE/dP is −3.5 meV per GPa.", "A slope of under 1 eV in the volume is within the method's error, so even its sign is unsure."]}, "run_times": {"this_property": ["r²SCAN relaxation in a fixed cell, 5 runs (24 atoms, 175 k-points): from 12 s (1 step) to 19 s (4 steps) on 16 vCPUs (AMD EPYC), summing to 82 s.", "r²SCAN single point with band energies, 2 runs (24 atoms, 24 k-points, bands at 22 k-points): 24 s each on 4 vCPUs (AMD EPYC).", "r²SCAN single point with band energies (24 atoms, 24 k-points, bands at 22 k-points): 11 s on 16 vCPUs (AMD EPYC).", "Together these used 28 vCPU-minutes."]}}